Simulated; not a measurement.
{"formula": "Ag3NbI2F6", "space_group": "C2/m", "property": "relaxed structure and formation energy", "method": {"name": "r²SCAN", "program": "dft", "known_error": "On oxides and halides in our tests, it missed measured formation enthalpies by 0.07 eV per atom and volumes by 1% on average. Its competing phases and elements may have used any of our builds. Put on one zero, their energies agreed within 0.13 meV per atom in nine of ten, but about one magnetic run in fifty ended in another state."}, "notes": ["A learned potential took the relaxation's first steps, and DFT finished it. No distortion of lower symmetry was looked for, except any that an order of spins or orbitals brings, so the crystal may be unstable against one.", "The values with spin–orbit coupling rest on a further run, with no atom moved. All the others leave it out.", "The hull is built from a list of measured and predicted phases of these elements, in the same method. Most of those were relaxed by a learned potential and then loosely by DFT, which in a few left the potential's cell as it was.", "In our tests the cohesive energies of 22 transition metals missed by 0.4 eV per atom on average, and a compound carries its elements' errors in proportion.", "A label such as Ag1 counts that element's sites, in the structure's order.", "Our list of phases has no other structure of this formula, so none was compared.", "r²SCAN puts Cu's and Ag's filled d levels too high, so such a compound's gap is typically 1 to 2 eV too narrow, and can close."], "values": {"formation_energy_eV_per_atom": -2.008, "energy_above_hull_meV_per_atom": 3, "cohesive_energy_eV_per_atom": 3.91, "band_gap_eV": 2.5, "gap_is_direct": false, "least_direct_gap_eV": 2.54, "density_g_per_cm3": 5.14, "volume_Å3_per_atom": 21.13, "magnetic_order": "none", "formation_energy_with_spin_orbit_eV_per_atom": -2.002, "band_gap_with_spin_orbit_eV": 2.45, "least_direct_gap_with_spin_orbit_eV": 2.51, "dimensions_of_bonding": 3, "is_polar": false, "nearest_neighbours_Å": {"Nb–F": 1.91, "Ag–I": 2.7}, "neighbours": {"Ag1": "2 I at 2.72 Å and 4 F at 2.79 Å", "Ag2": "4 I (2 at 2.70 and 2 at 3.69 Å), 4 F (2 at 2.84 and 2 at 3.08 Å) and 2 Ag at 3.68 Å", "Nb": "6 F at 1.91 Å [NbF₆ octahedron]", "I": "5 Ag (2 at 2.70, 1 at 2.72 and 2 at 3.69 Å)", "F1": "1 Nb at 1.91 Å and 2 Ag at 2.84 Å", "F2": "1 Nb at 1.91 Å and 1 Ag at 2.79 Å (Nb–F–Ag 139°)"}, "lowest_mixture_of_other_formulas": [{"formula": "AgNbF6", "space_group": "P4_2/mcm", "share_of_atoms": 0.667, "formation_energy_eV_per_atom": -2.86, "structure_is_from": "the Materials Project"}, {"formula": "AgI", "space_group": "P6_3mc", "share_of_atoms": 0.333, "formation_energy_eV_per_atom": -0.311, "structure_is_from": "the Materials Project"}], "energy_above_that_mixture_meV_per_atom": 3}, "structure": {"cell": {"a": 14.215, "b": 7.367, "c": 4.847, "beta": 92.48}, "sites": [["Ag", "2a", 0, 0, 0], ["Ag", "4f", 0.25, 0.25, 0.5], ["Nb", "2d", 0, 0.5, 0.5], ["I", "4i", 0.1884, 0, 0.1261], ["F", "4i", 0.388, 0, 0.7033], ["F", "8j", 0.0544, 0.3149, 0.7315]], "relaxed_in": "r²SCAN", "before_relaxation": {"source": "a calculated one from the Alexandria database", "space_group": "C2/m", "cell": {"a": 14.575, "b": 7.568, "c": 5.089, "beta": 97.16}, "sites": [["Ag", "2a", 0, 0, 0], ["Ag", "4f", 0.25, 0.25, 0.5], ["Nb", "2d", 0, 0.5, 0.5], ["I", "4i", 0.1872, 0, 0.1405], ["F", "4i", 0.3919, 0, 0.689], ["F", "8j", 0.0578, 0.3166, 0.7308]]}}, "notes_on_the_results": {"notes": ["Through its 2 I and 4 F, Ag1 shares edges with 4 Ag, and corners with 4 Ag (Ag–I–Ag 116°) and 4 Nb. Through its 4 I and 4 F, Ag2 shares faces with 2 Ag, edges with 4 Ag and 2 Nb, and corners with 6 Ag. Through its 6 F, Nb shares edges with 4 Ag, and corners with 4 Ag.", "The formation energy is relative to fcc Ag, bcc Nb, solid I₂ and F₂ molecules.", "No moments survive from a start with parallel spins.", "The band gap is indirect, from the zone-boundary point k = (1, 0, −0.5) to Γ. The least direct gap lies at Γ. Here k is in the reciprocal axes of the conventional cell."]}, "run_times": {"relaxation_and_ground_state": ["The learned potential PET-MAD, first guess at the structure, which DFT may not use (12 atoms): 13 s on 4 vCPUs (Intel Xeon).", "r²SCAN single point, 2 runs (12 atoms): 7 s (24 k-points) and 20 s (48 k-points, spin-polarised) on 4 vCPUs (Intel Xeon).", "r²SCAN relaxation, 2 runs (12 atoms): 10 s (144 k-points, 2 steps) and 11 s (48 k-points, 9 steps) on 16 vCPUs (Intel Xeon).", "r²SCAN single point with band energies (12 atoms, 36 k-points, bands at 85 k-points): 9 s on 16 vCPUs (Intel Xeon).", "r²SCAN single point with band energies, 2 runs (12 atoms, 36 k-points): 11 s (bands at 10 k-points) and 13 s (bands at 20 k-points) on 4 vCPUs (Intel Xeon).", "r²SCAN+SOC single point with band energies (12 atoms, 24 k-points, bands at 10 k-points): 10 s on 16 vCPUs (Intel Xeon).", "Together these used 15 vCPU-minutes."]}}